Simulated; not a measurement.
{"formula": "BeH2", "space_group": "Ibam", "property": "relaxed structure and ground state", "method": {"name": "r²SCAN", "program": "VASP 6.6.1", "in_general": "The crystal is relaxed with density functional theory in VASP, a plane-wave PAW code, using r²SCAN, a meta-GGA functional, with spin. DFT starts from a learned potential's guess (PET-MAD or PET-OMat) where that lies near the starting structure, and from the starting structure too where the guess goes far. A few collinear magnetic orders are tried wherever a moment survives, and the relaxation keeps the starting symmetry unless such an order lowers it. All this is at 0 K, for perfectly ordered crystals, without zero-point energy, spin–orbit coupling, a Hubbard U or long-range dispersion forces. VASP gives the energies, forces and stresses, and our own optimiser moves the atoms and the cell, with the stress corrected for the finite cutoff."}, "values": {"volume_Å3_per_atom": 7.85, "density_g_per_cm3": 0.78, "formation_energy_eV_per_atom": -0.089, "cohesive_energy_eV_per_atom": 2.91, "band_gap_eV": 6.01, "least_direct_gap_eV": 6.01, "magnetic_order": "none"}, "structure": {"cell": {"a": 4.113, "b": 8.976, "c": 7.652}, "sites": [["Be", "4a", 0, 0, 0.25], ["Be", "8j", 0.1225, 0.168, 0], ["H", "8j", 0.2226, 0.8107, 0], ["H", "16k", 0.225, 0.0882, 0.1517]], "relaxed_in": "r²SCAN", "starting_structure": "a measured one from the Crystallography Open Database", "before_relaxation": {"space_group": "Ibam", "cell": {"a": 4.16, "b": 9.082, "c": 7.707}, "sites": [["Be", "4a", 0, 0, 0.25], ["Be", "8j", 0.1253, 0.1699, 0], ["H", "8j", 0.2177, 0.8055, 0], ["H", "16k", 0.1949, 0.0895, 0.1515]]}}, "measured": ["Measured at an unlisted temperature: a = 4.160 Å, b = 9.082 Å and c = 7.707 Å (Smith et al., Solid State Communications 67, 491, 1988; COD 1540992). The relaxed volume is 3.0% smaller. In the measured cell, the relaxed fractional coordinates put every atom but H within 0.03 Å of its measured place, and every H within 0.13 Å. A measured place of H is often rough, above all where it was found with X-rays, which hardly see H and put it too near the atom that it is bonded to."], "notes_on_the_results": {"notes": ["Relaxed BeH₂: space group Ibam, 18 atoms in the primitive cell, 7.85 Å³ per atom, 0.78 g/cm³", "Neighbours: Be1 has 4 H at 1.43 Å [BeH₄ tetrahedron, angles 99 to 117°]. Be2 has 4 H at 1.43 Å [BeH₄ tetrahedron]. H1 has 2 Be at 1.43 Å (124° apart). H2 has 2 Be at 1.43 Å (121° apart). The shortest Be–Be distance is 2.49 Å.", "Formation energy: −0.089 eV per atom, from hcp Be (space group P6_3/mmc) and H₂ molecules.", "Cohesive energy: 2.91 eV per atom, from free atoms. The elements' own are Be 3.80, H 2.33.", "Magnetism: no moments survive from a start with parallel spins.", "Band gap (r²SCAN): 6.01 eV, direct, at the zone-boundary point k = (0, 1, 0). Here k is in the reciprocal axes of the conventional cell."]}, "run_times": {"this_calculation": ["VASP, r²SCAN single point, 2 runs (18 atoms): 43 s (45 k-points, spin-polarised, light settings) and 47 s (144 k-points) on 4 vCPUs.", "The learned potential PET-OMat, finite-difference Hessian to precondition DFT's relaxation (18 atoms): 10 s on 4 vCPUs (AMD EPYC).", "VASP, r²SCAN relaxation (18 atoms, 45 k-points, 3 steps): 79 s on 4 vCPUs (Intel Xeon).", "VASP, r²SCAN single point with band energies (18 atoms, 81 k-points, bands at 113 k-points): 2.5 min on 4 vCPUs (AMD EPYC).", "Together these used 22 vCPU-minutes."]}}